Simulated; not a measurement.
{"material": "amorphous Y₀.₆Er₀.₄O₁.₅ on 4H-SiC", "family": "amorphous insulators on GaN and silicon carbide", "design": {"channel": "4H-SiC", "host": "Y", "guest": "Er", "share": 0.4, "nitrogen": 0}, "what": "one periodic stack of amorphous Y₀.₆Er₀.₄O₁.₅ and 4H-SiC(0001), with two interfaces", "formula": "Er15Y23C120H24O69Si120", "method": "Quenched from the melt with the learned potential PET-MAD, and partly relaxed in r²SCAN (our DFT code) with the channel's inner planes held. The barriers use this stack's line-up, HSE06 edges for the channel, and dielectric-dependent PBE0 edges for the vibrating glass. The channel is two mirrored halves, whose backs are capped with hydrogen and face each other across a gap.", "check_against_measurements": {"summary": "Barriers for holes were compared with 18 photoemission values from three groups, mostly of simple oxides on GaN. A change of insulator within one group's values was 0.63 eV off, against 1.03 eV for predicting no change, but among the metal oxides alone it was hardly better than predicting no change. Barriers for electrons failed the same check (1.6 eV off, no better than no change), and oxynitrides, the interface's own dipole and the other properties are unchecked.", "properties": {"barrier for holes": {"bar": "missed, with an error in a change of 0.63 eV, where 0.5 was allowed and predicting no change gives 1.03", "least_change_taken_as_resolved": "0.65 eV"}}, "failed": {"barrier for electrons": "an error in a change of 1.63 eV, against a bar of 0.50 and 1.60 for predicting no change"}}, "known_limit": "Against 12 measured cases on GaN and SiC, ten of this method's conduction edges were within about 0.8 eV, as often high as low. MgO's was about 3 eV too low, and that of an oxide of Al and Ti 1.5 eV too high. So a change in the barrier for electrons between insulators was no better than predicting none. Where our DFT code holds a lanthanide's 4f shell in the core, it uses pslibrary's PAW files with an added f projector. That projector was set by agreement with VASP, so a repeat in VASP isn't wholly independent.", "caveats": ["The learned potential treated Er as Y. DFT has Er with its 4f shell in the core, so the edges leave out any 4f levels.", "By our own rule, a cell is partly crystallised if its cations' strongest Bragg peak is over half a perfect crystal's. Glassy ones have 0.15 to 0.4 of it, and some lie between.", "The hybrid's gaps of these glasses can miss those of real films by about 2 eV either way. Silica's is 9.9 eV against a measured 8.9 (Afanas'ev and Stesmans, 2000), and MgO's barriers on GaN are 2.3 eV for holes and 0.1 for electrons, against a measured 1.2 and 2.8 (Supardan and colleagues, 2019)."], "quench_ps": 13.8, "partly_crystallised": false, "strongest_bragg_peak_of_the_cations": 0.35, "barriers_ev": {"electrons": -0.385, "holes": 2.855}, "r2scan_gap_at_one_k_point_ev": 2.089, "largest_force_left_ev_angstrom": 0.043, "structure_from_learned_potential": {"lattice_angstrom": [[9.228, 5.328, 0.0], [-9.228, 5.328, 0.0], [0.0, 0.0, 45.392]], "sites_fractional": [["Si", 0.0047, 0.5035, 0.6043], ["Si", 0.1732, 0.8357, 0.6031], ["Si", 0.998, 0.9975, 0.6028], ["Si", 0.1728, 0.3433, 0.6024], ["Si", 0.3382, 0.672, 0.6036], ["Si", 0.3253, 0.1677, 0.6086], ["Si", 0.5038, 0.5057, 0.6056], ["Si", 0.6692, 0.84, 0.6037], ["Si", 0.5068, 0.0055, 0.6049], ["Si", 0.6658, 0.3323, 0.6051], ["Si", 0.8375, 0.6674, 0.6031], ["Si", 0.844, 0.1727, 0.6035], ["C", 0.1705, 0.6687, 0.5897], ["C", 0.3382, 0.0064, 0.5915], ["C", 0.1645, 0.1691, 0.5905], ["C", 0.3404, 0.5068, 0.5896], ["C", 0.5028, 0.838, 0.5898], ["C", 0.4977, 0.3341, 0.5925], ["C", 0.6707, 0.6712, 0.5908], ["C", 0.8351, 0.0023, 0.5892], ["C", 0.6726, 0.1697, 0.5907], ["C", 0.8343, 0.4997, 0.5903], ["C", 0.0042, 0.8339, 0.5897], ["C", 0.005, 0.3393, 0.5892], ["Si", 0.1672, 0.6667, 0.5483], ["Si", 0.3346, 0.002, 0.5492], ["Si", 0.1666, 0.1671, 0.5487], ["Si", 0.3349, 0.5013, 0.5482], ["Si", 0.5004, 0.8342, 0.5484], ["Si", 0.4988, 0.333, 0.5497], ["Si", 0.6669, 0.6671, 0.5487], ["Si", 0.8334, 0.0004, 0.548], ["Si", 0.6675, 0.1671, 0.5488], ["Si", 0.8332, 0.4995, 0.5486], ["Si", 0.0007, 0.8333, 0.5481], ["Si", 0.0005, 0.3343, 0.5481], ["C", 0.1667, 0.5, 0.5345], ["C", 0.3333, 0.8333, 0.5345], ["C", 0.1667, 1.0, 0.5345], ["C", 0.3333, 0.3333, 0.5345], ["C", 0.5, 0.6667, 0.5345], ["C", 0.5, 0.1667, 0.5345], ["C", 0.6667, 0.5, 0.5345], ["C", 0.8333, 0.8333, 0.5345], ["C", 0.6667, 1.0, 0.5345], ["C", 0.8333, 0.3333, 0.5345], ["C", 0.0, 0.6667, 0.5345], ["C", 0.0, 0.1667, 0.5345], ["Si", 0.1667, 0.5, 0.4928], ["Si", 0.3333, 0.8333, 0.4928], ["Si", 0.1667, 1.0, 0.4928], ["Si", 0.3333, 0.3333, 0.4928], ["Si", 0.5, 0.6667, 0.4928], ["Si", 0.5, 0.1667, 0.4928], ["Si", 0.6667, 0.5, 0.4928], ["Si", 0.8333, 0.8333, 0.4928], ["Si", 0.6667, 1.0, 0.4928], ["Si", 0.8333, 0.3333, 0.4928], ["Si", 0.0, 0.6667, 0.4928], ["Si", 0.0, 0.1667, 0.4928], ["C", 0.1667, 0.6667, 0.4789], ["C", 0.3333, 0.0, 0.4789], ["C", 0.1667, 0.1667, 0.4789], ["C", 0.3333, 0.5, 0.4789], ["C", 0.5, 0.8333, 0.4789], ["C", 0.5, 0.3333, 0.4789], ["C", 0.6667, 0.6667, 0.4789], ["C", 0.8333, 0.0, 0.4789], ["C", 0.6667, 0.1667, 0.4789], ["C", 0.8333, 0.5, 0.4789], ["C", 0.0, 0.8333, 0.4789], ["C", 0.0, 0.3333, 0.4789], ["Si", 0.1667, 0.6667, 0.4373], ["Si", 0.3333, 0.0, 0.4373], ["Si", 0.1667, 0.1667, 0.4373], ["Si", 0.3333, 0.5, 0.4373], ["Si", 0.5, 0.8333, 0.4373], ["Si", 0.5, 0.3333, 0.4373], ["Si", 0.6667, 0.6667, 0.4373], ["Si", 0.8333, 0.0, 0.4373], ["Si", 0.6667, 0.1667, 0.4373], ["Si", 0.8333, 0.5, 0.4373], ["Si", 0.0, 0.8333, 0.4373], ["Si", 0.0, 0.3333, 0.4373], ["C", 1.0, 0.5, 0.4236], ["C", 0.1667, 0.8333, 0.4236], ["C", 0.0, 0.0, 0.4236], ["C", 0.1667, 0.3333, 0.4236], ["C", 0.3333, 0.6667, 0.4236], ["C", 0.3333, 0.1667, 0.4236], ["C", 0.5, 0.5, 0.4236], ["C", 0.6667, 0.8333, 0.4236], ["C", 0.5, 1.0, 0.4236], ["C", 0.6667, 0.3333, 0.4236], ["C", 0.8333, 0.6667, 0.4236], ["C", 0.8333, 0.1667, 0.4236], ["Si", 1.0, 0.5, 0.3819], ["Si", 0.1667, 0.8333, 0.3819], ["Si", 0.0, 0.0, 0.3819], ["Si", 0.1667, 0.3333, 0.3819], ["Si", 0.3333, 0.6667, 0.3819], ["Si", 0.3333, 0.1667, 0.3819], ["Si", 0.5, 0.5, 0.3819], ["Si", 0.6667, 0.8333, 0.3819], ["Si", 0.5, 1.0, 0.3819], ["Si", 0.6667, 0.3333, 0.3819], ["Si", 0.8333, 0.6667, 0.3819], ["Si", 0.8333, 0.1667, 0.3819], ["C", 0.1667, 0.6667, 0.368], ["C", 0.3333, 0.0, 0.368], ["C", 0.1667, 0.1667, 0.368], ["C", 0.3333, 0.5, 0.368], ["C", 0.5, 0.8333, 0.368], ["C", 0.5, 0.3333, 0.368], ["C", 0.6667, 0.6667, 0.368], ["C", 0.8333, 0.0, 0.368], ["C", 0.6667, 0.1667, 0.368], ["C", 0.8333, 0.5, 0.368], ["C", 0.0, 0.8333, 0.368], ["C", 0.0, 0.3333, 0.368], ["H", 0.1667, 0.6667, 0.3444], ["H", 0.3333, 0.0, 0.3444], ["H", 0.1667, 0.1667, 0.3444], ["H", 0.3333, 0.5, 0.3444], ["H", 0.5, 0.8333, 0.3444], ["H", 0.5, 0.3333, 0.3444], ["H", 0.6667, 0.6667, 0.3444], ["H", 0.8333, 0.0, 0.3444], ["H", 0.6667, 0.1667, 0.3444], ["H", 0.8333, 0.5, 0.3444], ["H", 0.0, 0.8333, 0.3444], ["H", 0.0, 0.3333, 0.3444], ["Si", 0.9992, 0.503, 0.9974], ["Si", 0.1667, 0.8382, 0.9984], ["Si", 0.9966, 0.0004, 0.9999], ["Si", 0.1668, 0.3324, 0.9992], ["Si", 0.333, 0.674, 0.9999], ["Si", 0.3347, 0.1695, 0.0007], ["Si", 0.5023, 0.4997, 0.0022], ["Si", 0.6639, 0.8305, 0.9991], ["Si", 0.4977, 0.0003, 0.0018], ["Si", 0.665, 0.332, 0.0007], ["Si", 0.8296, 0.6648, 0.9988], ["Si", 0.8289, 0.1625, 0.9981], ["C", 0.1645, 0.6693, 0.0128], ["C", 0.3308, 0.0005, 0.0144], ["C", 0.165, 0.167, 0.0138], ["C", 0.3325, 0.5025, 0.0128], ["C", 0.5, 0.8339, 0.0143], ["C", 0.5007, 0.3335, 0.0152], ["C", 0.6672, 0.6674, 0.0143], ["C", 0.83, 0.9991, 0.0134], ["C", 0.6672, 0.1668, 0.014], ["C", 0.833, 0.5003, 0.0131], ["C", 0.9976, 0.8326, 0.0125], ["C", 0.9981, 0.333, 0.0116], ["Si", 0.166, 0.6672, 0.0549], ["Si", 0.3323, 0.9997, 0.0556], ["Si", 0.1661, 0.1667, 0.0554], ["Si", 0.3328, 0.5004, 0.0552], ["Si", 0.5001, 0.8332, 0.0556], ["Si", 0.5003, 0.3332, 0.0561], ["Si", 0.6675, 0.6672, 0.0556], ["Si", 0.8326, 0.0001, 0.0551], ["Si", 0.6674, 0.1668, 0.0555], ["Si", 0.8337, 0.5004, 0.055], ["Si", 0.9996, 0.833, 0.0548], ["Si", 0.9994, 0.3331, 0.0544], ["C", 0.1667, 0.5, 0.0692], ["C", 0.3333, 0.8333, 0.0692], ["C", 0.1667, 1.0, 0.0692], ["C", 0.3333, 0.3333, 0.0692], ["C", 0.5, 0.6667, 0.0692], ["C", 0.5, 0.1667, 0.0692], ["C", 0.6667, 0.5, 0.0692], ["C", 0.8333, 0.8333, 0.0692], ["C", 0.6667, 1.0, 0.0692], ["C", 0.8333, 0.3333, 0.0692], ["C", 0.0, 0.6667, 0.0692], ["C", 0.0, 0.1667, 0.0692], ["Si", 0.1667, 0.5, 0.1109], ["Si", 0.3333, 0.8333, 0.1109], ["Si", 0.1667, 1.0, 0.1109], ["Si", 0.3333, 0.3333, 0.1109], ["Si", 0.5, 0.6667, 0.1109], ["Si", 0.5, 0.1667, 0.1109], ["Si", 0.6667, 0.5, 0.1109], ["Si", 0.8333, 0.8333, 0.1109], ["Si", 0.6667, 1.0, 0.1109], ["Si", 0.8333, 0.3333, 0.1109], ["Si", 0.0, 0.6667, 0.1109], ["Si", 0.0, 0.1667, 0.1109], ["C", 0.1667, 0.6667, 0.1248], ["C", 0.3333, 0.0, 0.1248], ["C", 0.1667, 0.1667, 0.1248], ["C", 0.3333, 0.5, 0.1248], ["C", 0.5, 0.8333, 0.1248], ["C", 0.5, 0.3333, 0.1248], ["C", 0.6667, 0.6667, 0.1248], ["C", 0.8333, 0.0, 0.1248], ["C", 0.6667, 0.1667, 0.1248], ["C", 0.8333, 0.5, 0.1248], ["C", 0.0, 0.8333, 0.1248], ["C", 0.0, 0.3333, 0.1248], ["Si", 0.1667, 0.6667, 0.1664], ["Si", 0.3333, 0.0, 0.1664], ["Si", 0.1667, 0.1667, 0.1664], ["Si", 0.3333, 0.5, 0.1664], ["Si", 0.5, 0.8333, 0.1664], ["Si", 0.5, 0.3333, 0.1664], ["Si", 0.6667, 0.6667, 0.1664], ["Si", 0.8333, 0.0, 0.1664], ["Si", 0.6667, 0.1667, 0.1664], ["Si", 0.8333, 0.5, 0.1664], ["Si", 0.0, 0.8333, 0.1664], ["Si", 0.0, 0.3333, 0.1664], ["C", 1.0, 0.5, 0.1802], ["C", 0.1667, 0.8333, 0.1802], ["C", 0.0, 0.0, 0.1802], ["C", 0.1667, 0.3333, 0.1802], ["C", 0.3333, 0.6667, 0.1802], ["C", 0.3333, 0.1667, 0.1802], ["C", 0.5, 0.5, 0.1802], ["C", 0.6667, 0.8333, 0.1802], ["C", 0.5, 1.0, 0.1802], ["C", 0.6667, 0.3333, 0.1802], ["C", 0.8333, 0.6667, 0.1802], ["C", 0.8333, 0.1667, 0.1802], ["Si", 1.0, 0.5, 0.2219], ["Si", 0.1667, 0.8333, 0.2219], ["Si", 0.0, 0.0, 0.2219], ["Si", 0.1667, 0.3333, 0.2219], ["Si", 0.3333, 0.6667, 0.2219], ["Si", 0.3333, 0.1667, 0.2219], ["Si", 0.5, 0.5, 0.2219], ["Si", 0.6667, 0.8333, 0.2219], ["Si", 0.5, 1.0, 0.2219], ["Si", 0.6667, 0.3333, 0.2219], ["Si", 0.8333, 0.6667, 0.2219], ["Si", 0.8333, 0.1667, 0.2219], ["C", 0.1667, 0.6667, 0.2358], ["C", 0.3333, 0.0, 0.2358], ["C", 0.1667, 0.1667, 0.2358], ["C", 0.3333, 0.5, 0.2358], ["C", 0.5, 0.8333, 0.2358], ["C", 0.5, 0.3333, 0.2358], ["C", 0.6667, 0.6667, 0.2358], ["C", 0.8333, 0.0, 0.2358], ["C", 0.6667, 0.1667, 0.2358], ["C", 0.8333, 0.5, 0.2358], ["C", 0.0, 0.8333, 0.2358], ["C", 0.0, 0.3333, 0.2358], ["H", 0.1667, 0.6667, 0.2593], ["H", 0.3333, 0.0, 0.2593], ["H", 0.1667, 0.1667, 0.2593], ["H", 0.3333, 0.5, 0.2593], ["H", 0.5, 0.8333, 0.2593], ["H", 0.5, 0.3333, 0.2593], ["H", 0.6667, 0.6667, 0.2593], ["H", 0.8333, 0.0, 0.2593], ["H", 0.6667, 0.1667, 0.2593], ["H", 0.8333, 0.5, 0.2593], ["H", 0.0, 0.8333, 0.2593], ["H", 0.0, 0.3333, 0.2593], ["O", 0.3236, 0.9838, 0.7592], ["Y", 0.8362, 0.4716, 0.6672], ["Er", 0.0033, 0.0274, 0.8659], ["Er", 0.0565, 0.4061, 0.7243], ["O", 0.5906, 0.3416, 0.8514], ["Er", 0.2947, 0.4579, 0.8685], ["O", 0.5097, 0.497, 0.9663], ["O", 0.0154, 0.3101, 0.7756], ["O", 0.4028, 0.4136, 0.7841], ["O", 0.2016, 0.7741, 0.8037], ["O", 0.1961, 0.475, 0.9067], ["O", 0.0475, 0.5809, 0.7532], ["O", 0.7765, 0.1659, 0.847], ["O", 0.871, 0.1755, 0.6393], ["Y", 0.1847, 0.2622, 0.8003], ["O", 0.8071, 0.3205, 0.9096], ["O", 0.6721, 0.8531, 0.6401], ["O", 0.0749, 0.0281, 0.6977], ["Y", 0.7132, 0.0389, 0.6714], ["Y", 0.8099, 0.1305, 0.8005], ["O", 0.6656, 0.6144, 0.8193], ["O", 0.6375, 0.1754, 0.7839], ["O", 0.4858, 0.4985, 0.9028], ["O", 0.2355, 0.4811, 0.8203], ["Er", 0.6614, 0.6287, 0.8676], ["O", 0.2106, 0.877, 0.7014], ["Er", 0.3474, 0.8448, 0.6697], ["Er", 0.4731, 0.4517, 0.7371], ["O", 0.5203, 0.6161, 0.7029], ["O", 0.5885, 0.9494, 0.9109], ["O", 0.9925, 0.0029, 0.9639], ["O", 0.3397, 0.1793, 0.9655], ["Er", 0.0358, 0.848, 0.6697], ["O", 0.8189, 0.1533, 0.9611], ["O", 0.0011, 0.5096, 0.9612], ["O", 0.6229, 0.8958, 0.8126], ["Y", 0.464, 0.6366, 0.8035], ["Y", 0.1761, 0.0986, 0.9331], ["O", 0.8537, 0.6624, 0.6955], ["O", 0.0161, 0.9061, 0.9088], ["O", 0.2874, 0.1578, 0.6435], ["Y", 0.6374, 0.2227, 0.7352], ["O", 0.1518, 0.1222, 0.7603], ["Er", 0.7876, 0.8189, 0.7927], ["Er", 0.69, 0.7007, 0.6692], ["O", 0.1756, 0.3362, 0.9623], ["O", 0.8372, 0.3934, 0.7136], ["Y", 0.606, 0.9271, 0.8622], ["Y", 0.5869, 0.8165, 0.7326], ["Er", 0.6465, 0.4758, 0.9341], ["Y", 0.2484, 0.7698, 0.7397], ["Y", 0.3747, 0.1342, 0.8599], ["O", 0.1805, 0.8317, 0.6393], ["Y", 0.8596, 0.605, 0.7407], ["Y", 0.5661, 0.3581, 0.8026], ["Er", 0.8108, 0.9459, 0.929], ["O", 0.6628, 0.8212, 0.9635], ["Y", 0.8022, 0.3733, 0.8649], ["O", 0.9526, 0.8097, 0.7665], ["Er", 0.3309, 0.5173, 0.6722], ["O", 0.2252, 0.2343, 0.8561], ["O", 0.9253, 0.1949, 0.7012], ["O", 0.1708, 0.8476, 0.9616], ["O", 0.7989, 0.5781, 0.897], ["O", 0.4094, 0.759, 0.7681], ["O", 0.969, 0.0398, 0.8139], ["O", 0.3437, 0.6806, 0.6399], ["O", 0.6196, 0.6708, 0.7613], ["O", 0.0032, 0.1476, 0.9088], ["O", 0.186, 0.3671, 0.6382], ["Er", 0.0825, 0.5322, 0.7991], ["O", 0.8436, 0.6661, 0.6398], ["O", 0.5364, 0.9777, 0.7073], ["O", 0.2455, 0.6295, 0.7026], ["O", 0.5091, 0.5272, 0.6419], ["O", 0.3965, 0.0914, 0.909], ["O", 0.7711, 0.8654, 0.877], ["O", 0.3619, 0.1481, 0.8101], ["O", 0.4922, 0.9996, 0.9663], ["O", 0.7674, 0.9793, 0.7613], ["O", 0.131, 0.9354, 0.8463], ["Y", 0.3512, 0.8606, 0.9307], ["O", 0.3376, 0.69, 0.9635], ["Y", 0.9937, 0.7076, 0.9276], ["Y", 0.1724, 0.7641, 0.8541], ["O", 0.9877, 0.5384, 0.8402], ["O", 0.8198, 0.6522, 0.9622], ["O", 0.1758, 0.7358, 0.901], ["O", 0.0084, 0.5059, 0.6402], ["Y", 0.6242, 0.1517, 0.9328], ["Er", 0.9484, 0.0495, 0.7321], ["Er", 0.3608, 0.5284, 0.9401], ["O", 0.2299, 0.3495, 0.7079], ["O", 0.9828, 0.9783, 0.639], ["O", 0.658, 0.3257, 0.9646], ["O", 0.4766, 0.6694, 0.8544], ["Y", 0.2703, 0.0885, 0.7226], ["O", 0.5194, 0.0033, 0.6412], ["Y", 0.4472, 0.9578, 0.7981], ["O", 0.6646, 0.4286, 0.7584], ["Y", 0.9983, 0.334, 0.9316], ["Y", 0.1486, 0.9536, 0.7938], ["Y", 0.0775, 0.1787, 0.6648], ["O", 0.4806, 0.2678, 0.717], ["O", 0.6672, 0.3265, 0.6409], ["O", 0.763, 0.8951, 0.6992], ["O", 0.4107, 0.9443, 0.848]]}, "structure_after_r2scan": {"lattice_angstrom": [[9.228, 5.328, 0.0], [-9.228, 5.328, 0.0], [0.0, 0.0, 45.392]], "sites_fractional": [["Si", 0.004, 0.502, 0.604], ["Si", 0.1726, 0.834, 0.6031], ["Si", 0.9965, 0.9935, 0.603], ["Si", 0.1705, 0.3404, 0.6027], ["Si", 0.3369, 0.6688, 0.6038], ["Si", 0.3254, 0.1662, 0.6081], ["Si", 0.5022, 0.5025, 0.6053], ["Si", 0.668, 0.8357, 0.6037], ["Si", 0.5057, 0.0025, 0.6051], ["Si", 0.6645, 0.3301, 0.6048], ["Si", 0.8362, 0.6644, 0.6031], ["Si", 0.8423, 0.1701, 0.6038], ["C", 0.1701, 0.6674, 0.5898], ["C", 0.3377, 0.0046, 0.5918], ["C", 0.1631, 0.1665, 0.5908], ["C", 0.3384, 0.5038, 0.5899], ["C", 0.5019, 0.835, 0.5902], ["C", 0.497, 0.3322, 0.5923], ["C", 0.6696, 0.6682, 0.5908], ["C", 0.834, 0.9996, 0.5897], ["C", 0.6711, 0.1672, 0.5909], ["C", 0.8334, 0.4975, 0.5902], ["C", 0.0034, 0.8313, 0.5898], ["C", 0.0036, 0.337, 0.5894], ["Si", 0.1673, 0.6666, 0.5483], ["Si", 0.3347, 0.0017, 0.5492], ["Si", 0.166, 0.1665, 0.5488], ["Si", 0.3345, 0.5008, 0.5483], ["Si", 0.5002, 0.8337, 0.5485], ["Si", 0.4987, 0.3326, 0.5495], ["Si", 0.6668, 0.6666, 0.5486], ["Si", 0.8332, 1.0, 0.5482], ["Si", 0.6673, 0.1665, 0.5488], ["Si", 0.8331, 0.4992, 0.5485], ["Si", 0.0006, 0.8328, 0.5481], ["Si", 0.0003, 0.3339, 0.5481], ["C", 0.1667, 0.5, 0.5345], ["C", 0.3333, 0.8333, 0.5345], ["C", 0.1667, 1.0, 0.5345], ["C", 0.3333, 0.3333, 0.5345], ["C", 0.5, 0.6667, 0.5345], ["C", 0.5, 0.1667, 0.5345], ["C", 0.6667, 0.5, 0.5345], ["C", 0.8333, 0.8333, 0.5345], ["C", 0.6667, 1.0, 0.5345], ["C", 0.8333, 0.3333, 0.5345], ["C", 0.0, 0.6667, 0.5345], ["C", 0.0, 0.1667, 0.5345], ["Si", 0.1667, 0.5, 0.4928], ["Si", 0.3333, 0.8333, 0.4928], ["Si", 0.1667, 1.0, 0.4928], ["Si", 0.3333, 0.3333, 0.4928], ["Si", 0.5, 0.6667, 0.4928], ["Si", 0.5, 0.1667, 0.4928], ["Si", 0.6667, 0.5, 0.4928], ["Si", 0.8333, 0.8333, 0.4928], ["Si", 0.6667, 1.0, 0.4928], ["Si", 0.8333, 0.3333, 0.4928], ["Si", 0.0, 0.6667, 0.4928], ["Si", 0.0, 0.1667, 0.4928], ["C", 0.1667, 0.6667, 0.4789], ["C", 0.3333, 0.0, 0.4789], ["C", 0.1667, 0.1667, 0.4789], ["C", 0.3333, 0.5, 0.4789], ["C", 0.5, 0.8333, 0.4789], ["C", 0.5, 0.3333, 0.4789], ["C", 0.6667, 0.6667, 0.4789], ["C", 0.8333, 0.0, 0.4789], ["C", 0.6667, 0.1667, 0.4789], ["C", 0.8333, 0.5, 0.4789], ["C", 0.0, 0.8333, 0.4789], ["C", 0.0, 0.3333, 0.4789], ["Si", 0.1667, 0.6667, 0.4373], ["Si", 0.3333, 0.0, 0.4373], ["Si", 0.1667, 0.1667, 0.4373], ["Si", 0.3333, 0.5, 0.4373], ["Si", 0.5, 0.8333, 0.4373], ["Si", 0.5, 0.3333, 0.4373], ["Si", 0.6667, 0.6667, 0.4373], ["Si", 0.8333, 0.0, 0.4373], ["Si", 0.6667, 0.1667, 0.4373], ["Si", 0.8333, 0.5, 0.4373], ["Si", 0.0, 0.8333, 0.4373], ["Si", 0.0, 0.3333, 0.4373], ["C", 1.0, 0.5, 0.4236], ["C", 0.1667, 0.8333, 0.4236], ["C", 0.0, 0.0, 0.4236], ["C", 0.1667, 0.3333, 0.4236], ["C", 0.3333, 0.6667, 0.4236], ["C", 0.3333, 0.1667, 0.4236], ["C", 0.5, 0.5, 0.4236], ["C", 0.6667, 0.8333, 0.4236], ["C", 0.5, 1.0, 0.4236], ["C", 0.6667, 0.3333, 0.4236], ["C", 0.8333, 0.6667, 0.4236], ["C", 0.8333, 0.1667, 0.4236], ["Si", 1.0, 0.5, 0.3819], ["Si", 0.1667, 0.8333, 0.3819], ["Si", 0.0, 0.0, 0.3819], ["Si", 0.1667, 0.3333, 0.3819], ["Si", 0.3333, 0.6667, 0.3819], ["Si", 0.3333, 0.1667, 0.3819], ["Si", 0.5, 0.5, 0.3819], ["Si", 0.6667, 0.8333, 0.3819], ["Si", 0.5, 1.0, 0.3819], ["Si", 0.6667, 0.3333, 0.3819], ["Si", 0.8333, 0.6667, 0.3819], ["Si", 0.8333, 0.1667, 0.3819], ["C", 0.1667, 0.6667, 0.368], ["C", 0.3333, 0.0, 0.368], ["C", 0.1667, 0.1667, 0.368], ["C", 0.3333, 0.5, 0.368], ["C", 0.5, 0.8333, 0.368], ["C", 0.5, 0.3333, 0.368], ["C", 0.6667, 0.6667, 0.368], ["C", 0.8333, 0.0, 0.368], ["C", 0.6667, 0.1667, 0.368], ["C", 0.8333, 0.5, 0.368], ["C", 0.0, 0.8333, 0.368], ["C", 0.0, 0.3333, 0.368], ["H", 0.1667, 0.6667, 0.3444], ["H", 0.3333, 0.0, 0.3444], ["H", 0.1667, 0.1667, 0.3444], ["H", 0.3333, 0.5, 0.3444], ["H", 0.5, 0.8333, 0.3444], ["H", 0.5, 0.3333, 0.3444], ["H", 0.6667, 0.6667, 0.3444], ["H", 0.8333, 0.0, 0.3444], ["H", 0.6667, 0.1667, 0.3444], ["H", 0.8333, 0.5, 0.3444], ["H", 0.0, 0.8333, 0.3444], ["H", 0.0, 0.3333, 0.3444], ["Si", 0.9979, 0.4996, 0.997], ["Si", 0.1654, 0.8353, 0.9982], ["Si", 0.9942, 0.9968, 0.9998], ["Si", 0.165, 0.3295, 0.9994], ["Si", 0.3322, 0.6699, 0.9997], ["Si", 0.3337, 0.1674, 0.0001], ["Si", 0.5004, 0.4982, 0.0021], ["Si", 0.6626, 0.828, 0.9994], ["Si", 0.4958, 0.997, 0.0016], ["Si", 0.6636, 0.3299, 0.0003], ["Si", 0.8281, 0.6623, 0.9988], ["Si", 0.8272, 0.1591, 0.9982], ["C", 0.1637, 0.6666, 0.0123], ["C", 0.3297, 0.9986, 0.014], ["C", 0.1636, 0.164, 0.0135], ["C", 0.3309, 0.4996, 0.013], ["C", 0.4984, 0.8313, 0.0141], ["C", 0.4995, 0.3318, 0.0147], ["C", 0.666, 0.665, 0.0143], ["C", 0.829, 0.9969, 0.0134], ["C", 0.6653, 0.1644, 0.0135], ["C", 0.8321, 0.4979, 0.0127], ["C", 0.9966, 0.8303, 0.0124], ["C", 0.9965, 0.3305, 0.0114], ["Si", 0.1659, 0.6668, 0.0547], ["Si", 0.332, 0.9994, 0.0554], ["Si", 0.1659, 0.1661, 0.0552], ["Si", 0.3326, 0.5, 0.0552], ["Si", 0.4997, 0.8327, 0.0555], ["Si", 0.5001, 0.3328, 0.0558], ["Si", 0.6672, 0.6667, 0.0556], ["Si", 0.8324, 0.9996, 0.0551], ["Si", 0.6669, 0.1664, 0.0553], ["Si", 0.8334, 0.4998, 0.0548], ["Si", 0.9994, 0.8324, 0.0548], ["Si", 0.999, 0.3326, 0.0544], ["C", 0.1667, 0.5, 0.0692], ["C", 0.3333, 0.8333, 0.0692], ["C", 0.1667, 1.0, 0.0692], ["C", 0.3333, 0.3333, 0.0692], ["C", 0.5, 0.6667, 0.0692], ["C", 0.5, 0.1667, 0.0692], ["C", 0.6667, 0.5, 0.0692], ["C", 0.8333, 0.8333, 0.0692], ["C", 0.6667, 1.0, 0.0692], ["C", 0.8333, 0.3333, 0.0692], ["C", 0.0, 0.6667, 0.0692], ["C", 0.0, 0.1667, 0.0692], ["Si", 0.1667, 0.5, 0.1109], ["Si", 0.3333, 0.8333, 0.1109], ["Si", 0.1667, 1.0, 0.1109], ["Si", 0.3333, 0.3333, 0.1109], ["Si", 0.5, 0.6667, 0.1109], ["Si", 0.5, 0.1667, 0.1109], ["Si", 0.6667, 0.5, 0.1109], ["Si", 0.8333, 0.8333, 0.1109], ["Si", 0.6667, 1.0, 0.1109], ["Si", 0.8333, 0.3333, 0.1109], ["Si", 0.0, 0.6667, 0.1109], ["Si", 0.0, 0.1667, 0.1109], ["C", 0.1667, 0.6667, 0.1248], ["C", 0.3333, 0.0, 0.1248], ["C", 0.1667, 0.1667, 0.1248], ["C", 0.3333, 0.5, 0.1248], ["C", 0.5, 0.8333, 0.1248], ["C", 0.5, 0.3333, 0.1248], ["C", 0.6667, 0.6667, 0.1248], ["C", 0.8333, 0.0, 0.1248], ["C", 0.6667, 0.1667, 0.1248], ["C", 0.8333, 0.5, 0.1248], ["C", 0.0, 0.8333, 0.1248], ["C", 0.0, 0.3333, 0.1248], ["Si", 0.1667, 0.6667, 0.1664], ["Si", 0.3333, 0.0, 0.1664], ["Si", 0.1667, 0.1667, 0.1664], ["Si", 0.3333, 0.5, 0.1664], ["Si", 0.5, 0.8333, 0.1664], ["Si", 0.5, 0.3333, 0.1664], ["Si", 0.6667, 0.6667, 0.1664], ["Si", 0.8333, 0.0, 0.1664], ["Si", 0.6667, 0.1667, 0.1664], ["Si", 0.8333, 0.5, 0.1664], ["Si", 0.0, 0.8333, 0.1664], ["Si", 0.0, 0.3333, 0.1664], ["C", 1.0, 0.5, 0.1802], ["C", 0.1667, 0.8333, 0.1802], ["C", 0.0, 0.0, 0.1802], ["C", 0.1667, 0.3333, 0.1802], ["C", 0.3333, 0.6667, 0.1802], ["C", 0.3333, 0.1667, 0.1802], ["C", 0.5, 0.5, 0.1802], ["C", 0.6667, 0.8333, 0.1802], ["C", 0.5, 1.0, 0.1802], ["C", 0.6667, 0.3333, 0.1802], ["C", 0.8333, 0.6667, 0.1802], ["C", 0.8333, 0.1667, 0.1802], ["Si", 1.0, 0.5, 0.2219], ["Si", 0.1667, 0.8333, 0.2219], ["Si", 0.0, 0.0, 0.2219], ["Si", 0.1667, 0.3333, 0.2219], ["Si", 0.3333, 0.6667, 0.2219], ["Si", 0.3333, 0.1667, 0.2219], ["Si", 0.5, 0.5, 0.2219], ["Si", 0.6667, 0.8333, 0.2219], ["Si", 0.5, 1.0, 0.2219], ["Si", 0.6667, 0.3333, 0.2219], ["Si", 0.8333, 0.6667, 0.2219], ["Si", 0.8333, 0.1667, 0.2219], ["C", 0.1667, 0.6667, 0.2358], ["C", 0.3333, 0.0, 0.2358], ["C", 0.1667, 0.1667, 0.2358], ["C", 0.3333, 0.5, 0.2358], ["C", 0.5, 0.8333, 0.2358], ["C", 0.5, 0.3333, 0.2358], ["C", 0.6667, 0.6667, 0.2358], ["C", 0.8333, 0.0, 0.2358], ["C", 0.6667, 0.1667, 0.2358], ["C", 0.8333, 0.5, 0.2358], ["C", 0.0, 0.8333, 0.2358], ["C", 0.0, 0.3333, 0.2358], ["H", 0.1667, 0.6667, 0.2593], ["H", 0.3333, 0.0, 0.2593], ["H", 0.1667, 0.1667, 0.2593], ["H", 0.3333, 0.5, 0.2593], ["H", 0.5, 0.8333, 0.2593], ["H", 0.5, 0.3333, 0.2593], ["H", 0.6667, 0.6667, 0.2593], ["H", 0.8333, 0.0, 0.2593], ["H", 0.6667, 0.1667, 0.2593], ["H", 0.8333, 0.5, 0.2593], ["H", 0.0, 0.8333, 0.2593], ["H", 0.0, 0.3333, 0.2593], ["O", 0.3082, 0.9517, 0.7602], ["Y", 0.8352, 0.458, 0.6671], ["Er", 0.9976, 0.0007, 0.8674], ["Er", 0.0537, 0.3853, 0.7242], ["O", 0.5789, 0.3133, 0.8503], ["Er", 0.2934, 0.4331, 0.8688], ["O", 0.5049, 0.4972, 0.966], ["O", 0.0094, 0.2859, 0.7754], ["O", 0.3894, 0.3869, 0.7827], ["O", 0.1974, 0.7447, 0.805], ["O", 0.1916, 0.4544, 0.9052], ["O", 0.0428, 0.5533, 0.7534], ["O", 0.7616, 0.1398, 0.8458], ["O", 0.8661, 0.1713, 0.6397], ["Y", 0.1735, 0.2334, 0.8005], ["O", 0.807, 0.3017, 0.908], ["O", 0.6707, 0.8418, 0.6404], ["O", 0.0713, 0.0099, 0.6978], ["Y", 0.7124, 0.0245, 0.6707], ["Y", 0.8013, 0.1016, 0.8002], ["O", 0.6525, 0.5901, 0.8199], ["O", 0.6287, 0.1456, 0.7825], ["O", 0.4788, 0.4826, 0.9027], ["O", 0.2267, 0.4543, 0.8209], ["Er", 0.6538, 0.6115, 0.8683], ["O", 0.2001, 0.8538, 0.7013], ["Er", 0.3434, 0.8369, 0.6689], ["Er", 0.4631, 0.4311, 0.7362], ["O", 0.5166, 0.5977, 0.7025], ["O", 0.5922, 0.9416, 0.911], ["O", 0.9855, 0.9949, 0.9636], ["O", 0.3383, 0.1758, 0.9647], ["Er", 0.028, 0.8312, 0.6696], ["O", 0.8162, 0.146, 0.9609], ["O", 0.9984, 0.5021, 0.9606], ["O", 0.6143, 0.8696, 0.8123], ["Y", 0.4557, 0.6119, 0.8037], ["Y", 0.1684, 0.08, 0.9338], ["O", 0.8481, 0.6456, 0.6957], ["O", 0.0228, 0.8911, 0.9072], ["O", 0.2882, 0.1588, 0.6431], ["Y", 0.6306, 0.2016, 0.7347], ["O", 0.131, 0.0863, 0.7608], ["Er", 0.7777, 0.7905, 0.7924], ["Er", 0.6855, 0.6859, 0.6688], ["O", 0.1723, 0.3319, 0.9624], ["O", 0.8323, 0.3725, 0.7135], ["Y", 0.6001, 0.9055, 0.8624], ["Y", 0.582, 0.7948, 0.7324], ["Er", 0.6425, 0.4756, 0.9356], ["Y", 0.2402, 0.7429, 0.7388], ["Y", 0.3648, 0.1078, 0.8601], ["O", 0.1808, 0.8315, 0.6396], ["Y", 0.8528, 0.5772, 0.7406], ["Y", 0.5521, 0.3318, 0.8019], ["Er", 0.8021, 0.94, 0.9297], ["O", 0.6613, 0.8183, 0.9638], ["Y", 0.7912, 0.3476, 0.8637], ["O", 0.9403, 0.7671, 0.77], ["Er", 0.3287, 0.5088, 0.6717], ["O", 0.2167, 0.2083, 0.8565], ["O", 0.9255, 0.1788, 0.7016], ["O", 0.1678, 0.8429, 0.9612], ["O", 0.7895, 0.5621, 0.8976], ["O", 0.4009, 0.7323, 0.7675], ["O", 0.9582, 0.0093, 0.8149], ["O", 0.342, 0.6745, 0.6405], ["O", 0.6098, 0.6459, 0.7615], ["O", 0.9967, 0.1289, 0.9086], ["O", 0.1816, 0.3613, 0.6389], ["Er", 0.0781, 0.508, 0.7993], ["O", 0.8413, 0.6606, 0.6399], ["O", 0.5311, 0.9584, 0.7071], ["O", 0.2353, 0.6067, 0.7018], ["O", 0.5057, 0.5216, 0.6418], ["O", 0.396, 0.0736, 0.9086], ["O", 0.7645, 0.8434, 0.878], ["O", 0.3495, 0.1214, 0.8098], ["O", 0.4892, 0.9929, 0.966], ["O", 0.765, 0.9503, 0.7614], ["O", 0.1216, 0.9064, 0.8466], ["Y", 0.3497, 0.8511, 0.9309], ["O", 0.3356, 0.6785, 0.9629], ["Y", 0.9898, 0.6901, 0.9279], ["Y", 0.1645, 0.7357, 0.8549], ["O", 0.9758, 0.511, 0.8389], ["O", 0.8168, 0.6484, 0.962], ["O", 0.1729, 0.716, 0.9018], ["O", 0.0087, 0.5069, 0.6399], ["Y", 0.6205, 0.1456, 0.9328], ["Er", 0.9394, 0.0301, 0.7305], ["Er", 0.3498, 0.5135, 0.9398], ["O", 0.2321, 0.3396, 0.7085], ["O", 0.9823, 0.9695, 0.6394], ["O", 0.6576, 0.324, 0.9637], ["O", 0.4689, 0.6467, 0.8547], ["Y", 0.2589, 0.0612, 0.7246], ["O", 0.5165, 0.9962, 0.6417], ["Y", 0.4372, 0.9304, 0.7981], ["O", 0.656, 0.4046, 0.7582], ["Y", 0.9947, 0.3211, 0.9314], ["Y", 0.1344, 0.921, 0.7953], ["Y", 0.0908, 0.1687, 0.6644], ["O", 0.4673, 0.2435, 0.7187], ["O", 0.6639, 0.3249, 0.6407], ["O", 0.7593, 0.8775, 0.6993], ["O", 0.4027, 0.9188, 0.8483]]}, "definitions": "The barrier for holes is the channel's valence edge less the insulator's, and that for electrons is the insulator's conduction edge less the channel's. By our own rule, the glass's valence edge passes over one filled level for every 20 anions, which in oxides usually puts it 0.2 to 0.7 eV under the highest, and with nitrogen can put it further. Its conduction edge passes over up to as many empty levels that are spread over fewer than ten atoms.", "run_times": ["r²SCAN and HSE06 on the channel's crystal in our DFT code (8 atoms): 8 s on 16 vCPUs (Intel Xeon).", "melt, quench and vibrations of the glass with PET-MAD, 6 runs (100 atoms): 2,174 to 2,250 s each on 4 vCPUs (AMD EPYC).", "r²SCAN relaxation of the glass in our DFT code, 6 runs (100 atoms): 109 to 441 s each on 16 vCPUs (AMD EPYC, Intel Xeon).", "levels of the glass in our DFT code, once with HSE06 and twice with dielectric-dependent PBE0, 6 runs (100 atoms): 219 to 550 s each on 16 vCPUs (AMD EPYC, Intel Xeon).", "melt and quench of the insulator on the channel with PET-MAD, 10 runs (275 atoms): 1,097 to 1,901 s each on 16 vCPUs (AMD EPYC).", "r²SCAN relaxation of the stack in our DFT code, 10 runs (371 atoms): 207 to 503 s each on 16 vCPUs (AMD EPYC, Intel Xeon)."]}